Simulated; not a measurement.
{"material": "amorphous Al₇₆Hf₁₇Si₇ oxynitride with 8% N", "family": "amorphous high-κ oxides", "design": {"base": "Al", "second": "Si", "second_percent": 7, "third": "Hf", "third_percent": 17, "fourth": null, "fourth_percent": 0, "nitrogen": 8}, "nominal_atomic_percent": {"Al": 29.71, "Hf": 6.65, "N": 4.87, "O": 56.03, "Si": 2.74}, "method": "One cell of this glass, which learned potentials quenched from the melt and DFT then relaxed. One cell's values scatter about the glass's. Springs kept the hot anions from pairing. So fast a quench leaves more disorder than a real glass has, and the composition may really crystallise or unmix. VASP then calculated the cells in r²SCAN+rVV10 at one k-point, without spin. A cell counts as relaxed if no force is over 0.15 eV/Å. A learned potential proposes how the ions follow a strain or a field, and directions in which it slides are pinned. That can leave one cell's modulus a fifth too high. The moduli are Voigt's averages, an upper bound. Neighbours are counted within 1.32 times the cation's usual distance to its three nearest anions, and their means are over the cations. The mean bond length averages each kind of bond's median. The formation energy is from the elements' crystals and molecules, whose runs had their own cutoff and k-meshes, with no correction. The electrons' responses are plain r²SCAN's. The spectrum is of independent electrons on a finer mesh, with the empty bands raised by HSE06's shift. Tauc's line is fitted where α is 30,000 to 200,000 per cm, and no gap is given where it ends well below the cells' lowest transitions. The index is at 633 nm, from ε∞ in a finite field, with that spectrum's dispersion.", "check_against_measurements": {"summary": "Against measurements on dense films and bulk glasses of oxides and oxynitrides, this method's mean error, and its root-mean-square error in a change, were: density 1% low and 5% (45 cases); Young's modulus 18% low and 21% (29 cases); index 1% high and 3% (34 cases); dielectric constant κ 3% low and 37% (76 cases); Tauc gap 13% low and 23% (31 cases, and 1 with no value). Over amorphous materials of all sorts, they were 1% high and 2% for 50 bond lengths, and 1% high and 13% for 53 coordination numbers. No formation energy or thermal conductivity was compared.", "properties": {"density": {"bar": "met", "least_change_taken_as_resolved": "12%"}, "Young's modulus": {"bar": "missed, with an error in a change of 21% (23% among films), against a bar of 11% and 64% for predicting no change", "least_change_taken_as_resolved": "26%"}, "refractive index": {"bar": "missed, with an error in a change of 4.1% among films, against a bar of 3.5% and 19% for predicting no change", "least_change_taken_as_resolved": "7%"}, "dielectric constant κ": {"bar": "missed, with an error in a change of 37% (45% among films), against a bar of 15% and 90% for predicting no change", "least_change_taken_as_resolved": "57%"}, "Tauc gap": {"bar": "missed, with an error in a change of 23%, against a bar of 9% and 39% for predicting no change", "least_change_taken_as_resolved": "26%"}, "mean bond length": {"bar": "missed, with an error in a change of 2.7% among films, against a bar of 2% and 22% for predicting no change", "least_change_taken_as_resolved": "4%"}, "mean coordination number": {"bar": "missed, with an error in a change of 13% (15% among films), against a bar of 10% and 69% for predicting no change", "least_change_taken_as_resolved": "17%"}}}, "atoms_in_the_cell": {"Al": 31, "Hf": 7, "N": 5, "O": 59, "Si": 3}, "density_g_per_cm3": 4.378, "youngs_modulus_gpa": 147.572, "mean_coordination": 4.902, "mean_bond_length_angstrom": 1.886, "formation_energy_ev_per_atom": -3.115, "bulk_modulus_gpa": 108.699, "shear_modulus_gpa": 57.929, "failures": [], "structure_from_the_learned_potential": {"cubic_cell_side_angstrom": 10.658, "positions_angstrom": {"Al": [[10.122, 5.857, 6.889], [9.456, 8.409, 7.641], [3.864, 9.834, 8.336], [7.38, 0.28, 7.333], [7.529, 1.283, 9.847], [4.008, 5.567, 2.732], [6.781, 6.52, 5.256], [0.746, 6.466, 9.783], [2.129, 0.552, 1.521], [2.508, 8.37, 3.392], [5.729, 9.899, 10.254], [3.046, 4.656, 10.37], [4.246, 5.763, 7.695], [8.563, 3.49, 7.936], [0.821, 3.116, 9.505], [4.863, 7.154, 10.421], [6.41, 2.06, 4.664], [6.083, 4.445, 9.873], [7.053, 6.335, 7.941], [9.901, 0.642, 3.594], [0.353, 9.17, 4.789], [1.303, 1.816, 4.509], [1.385, 3.421, 1.987], [3.487, 3.434, 5.69], [1.127, 0.14, 8.771], [1.578, 8.015, 7.056], [2.211, 8.873, 0.174], [10.41, 9.082, 1.925], [1.682, 5.41, 4.186], [7.68, 9.671, 4.981], [9.654, 1.468, 0.966]], "Hf": [[7.932, 7.219, 0.314], [9.534, 4.197, 4.44], [4.436, 8.134, 5.804], [9.271, 4.24, 0.397], [5.866, 8.068, 2.734], [4.138, 2.615, 2.813], [7.077, 4.956, 2.795]], "N": [[5.703, 6.526, 6.736], [2.149, 1.939, 2.837], [0.367, 6.941, 8.081], [0.236, 2.841, 0.696], [4.502, 5.476, 9.608]], "O": [[2.886, 4.361, 1.508], [5.244, 4.202, 2.309], [6.603, 8.255, 4.883], [8.53, 1.111, 2.417], [2.61, 6.604, 3.283], [5.993, 1.589, 2.949], [7.438, 3.411, 4.369], [8.222, 9.523, 6.752], [3.2, 7.147, 7.191], [1.414, 4.809, 9.762], [7.211, 4.589, 8.455], [2.186, 9.603, 7.942], [9.134, 0.346, 10.356], [2.25, 7.169, 10.474], [8.873, 8.927, 1.082], [4.825, 9.648, 6.915], [4.694, 2.416, 4.846], [0.627, 8.351, 3.227], [7.918, 1.844, 8.084], [0.817, 0.158, 4.536], [9.32, 4.229, 6.545], [6.163, 8.552, 0.694], [6.531, 6.993, 9.491], [2.997, 2.917, 9.836], [8.542, 6.801, 7.107], [7.007, 0.673, 5.578], [3.924, 4.222, 7.098], [10.175, 2.245, 4.275], [7.239, 5.056, 0.514], [9.812, 3.849, 9.1], [4.402, 0.561, 9.315], [0.636, 4.432, 3.201], [2.575, 9.45, 1.862], [0.113, 0.235, 1.95], [5.655, 2.71, 10.027], [3.254, 4.425, 4.156], [10.357, 9.78, 8.651], [8.236, 2.52, 0.228], [8.919, 4.27, 2.415], [1.954, 0.0, 10.406], [8.675, 8.344, 9.363], [7.502, 6.921, 2.279], [0.362, 8.805, 0.244], [0.838, 1.763, 8.475], [10.633, 8.557, 6.308], [4.264, 8.803, 9.784], [6.791, 10.493, 8.952], [6.557, 0.471, 0.652], [9.267, 9.747, 4.169], [8.148, 5.767, 4.495], [2.244, 8.484, 5.267], [4.617, 6.812, 1.527], [3.919, 1.405, 1.073], [0.378, 5.643, 5.354], [9.788, 6.223, 0.097], [4.253, 8.689, 3.799], [1.974, 2.666, 5.781], [5.544, 6.191, 3.87], [6.862, 9.885, 3.087]], "Si": [[9.624, 9.436, 10.133], [4.214, 1.926, 10.178], [7.004, 0.56, 2.205]]}}, "structure_relaxed_by_dft": {"cubic_cell_side_angstrom": 10.649, "positions_angstrom": {"Al": [[10.12, 5.856, 6.885], [9.445, 8.403, 7.633], [3.857, 9.82, 8.32], [7.388, 0.284, 7.324], [7.506, 1.293, 9.84], [4.02, 5.562, 2.731], [6.773, 6.507, 5.253], [0.739, 6.462, 9.78], [2.129, 0.557, 1.523], [2.509, 8.368, 3.384], [5.727, 9.888, 10.235], [3.043, 4.655, 10.369], [4.245, 5.756, 7.693], [8.563, 3.492, 7.926], [0.829, 3.113, 9.494], [4.868, 7.149, 10.415], [6.401, 2.062, 4.662], [6.082, 4.439, 9.862], [7.049, 6.332, 7.931], [9.886, 0.643, 3.592], [0.358, 9.159, 4.786], [1.291, 1.818, 4.52], [1.389, 3.412, 1.989], [3.486, 3.423, 5.696], [1.124, 0.143, 8.762], [1.571, 8.006, 7.053], [2.185, 8.869, 0.186], [10.373, 9.079, 1.942], [1.696, 5.408, 4.188], [7.668, 9.659, 4.968], [9.639, 1.468, 0.964]], "Hf": [[7.926, 7.212, 0.314], [9.544, 4.209, 4.43], [4.425, 8.116, 5.784], [9.266, 4.24, 0.402], [5.871, 8.06, 2.731], [4.133, 2.622, 2.823], [7.076, 4.945, 2.794]], "N": [[5.692, 6.52, 6.732], [2.143, 1.929, 2.845], [0.36, 6.941, 8.08], [0.246, 2.826, 0.691], [4.501, 5.468, 9.601]], "O": [[2.893, 4.352, 1.516], [5.247, 4.195, 2.298], [6.595, 8.238, 4.872], [8.516, 1.117, 2.417], [2.624, 6.599, 3.288], [5.977, 1.588, 2.95], [7.43, 3.409, 4.346], [8.215, 9.51, 6.74], [3.189, 7.126, 7.174], [1.413, 4.808, 9.761], [7.21, 4.587, 8.448], [2.176, 9.588, 7.935], [9.113, 0.35, 10.349], [2.238, 7.169, 10.476], [8.845, 8.925, 1.086], [4.814, 9.631, 6.896], [4.689, 2.405, 4.858], [0.632, 8.342, 3.222], [7.914, 1.848, 8.075], [0.806, 0.161, 4.538], [9.319, 4.226, 6.532], [6.149, 8.548, 0.693], [6.527, 6.987, 9.483], [2.995, 2.916, 9.838], [8.534, 6.793, 7.096], [7.014, 0.673, 5.565], [3.937, 4.21, 7.099], [10.157, 2.25, 4.268], [7.24, 5.053, 0.508], [9.81, 3.848, 9.091], [4.387, 0.553, 9.31], [0.651, 4.432, 3.2], [2.578, 9.447, 1.863], [0.103, 0.24, 1.953], [5.66, 2.7, 10.013], [3.262, 4.411, 4.152], [10.344, 9.776, 8.647], [8.226, 2.526, 0.232], [8.929, 4.278, 2.41], [1.94, 0.004, 10.401], [8.662, 8.335, 9.353], [7.5, 6.912, 2.28], [0.347, 8.801, 0.261], [0.855, 1.769, 8.449], [10.624, 8.552, 6.304], [4.272, 8.785, 9.754], [6.787, 10.489, 8.937], [6.545, 0.472, 0.648], [9.258, 9.727, 4.149], [8.141, 5.761, 4.489], [2.244, 8.482, 5.26], [4.628, 6.796, 1.524], [3.916, 1.405, 1.08], [0.387, 5.649, 5.349], [9.783, 6.22, 0.096], [4.25, 8.687, 3.787], [1.962, 2.68, 5.782], [5.538, 6.176, 3.866], [6.855, 9.874, 3.088]], "Si": [[9.607, 9.43, 10.129], [4.213, 1.919, 10.174], [6.99, 0.563, 2.203]]}}, "run_times": ["melt and quench on the learned potential PET-MAD-S 1.6 (with VASP's single points, to correct its pressure), 6 runs (97 to 105 atoms): 3,101 to 8,051 s each on 4 vCPUs (AMD EPYC, Intel Xeon).", "r²SCAN+rVV10 relaxation in VASP, 6 runs (97 to 105 atoms): 232 to 322 s each on 16 vCPUs (AMD EPYC, Intel Xeon).", "r²SCAN response to a field in VASP, 4 runs (97 to 105 atoms): 592 to 923 s each on 16 vCPUs (AMD EPYC, Intel Xeon).", "r²SCAN+rVV10 force constants in VASP, 4 runs (97 to 105 atoms): 379 to 662 s each on 16 vCPUs (AMD EPYC, Intel Xeon).", "r²SCAN+rVV10 elastic constants in VASP, 6 runs (97 to 105 atoms): 525 to 1,143 s each on 16 vCPUs (AMD EPYC, Intel Xeon).", "HSE06 levels in VASP, 4 runs (97 to 105 atoms): 107 to 154 s each on 16 vCPUs (AMD EPYC, Intel Xeon).", "r²SCAN optical spectrum in VASP, 4 runs (97 to 105 atoms): 232 to 688 s each on 16 vCPUs (AMD EPYC, Intel Xeon)."]}